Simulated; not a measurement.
{"formula": "NdBO3", "space_group": "P-1", "property": "phonon spectrum", "method": {"name": "harmonic phonons by finite displacements in r²SCAN", "program": "Our DFT code for the forces and phonopy 4.13 for the interpolation, with our own scripts for the force constants and sums", "known_error": "In our tests of r²SCAN on insulators without moments, the highest optical frequency at Γ, without any longitudinal shift, was typically 1.3% from the measured one (91 crystals) and the entropy at 298 K 1.2% (62), with nine in ten within about 6 and 4%, but one soft polar mode was 30% too low."}, "notes": ["The force constants are from frozen waves at 8 distinct wavevectors, on a superlattice that is at least 12 Å across.", "The LO–TO splitting is from Born charges and ε∞ found by perturbation theory in our DFT code with r²SCAN.", "The optical frequencies at Γ are without the shift of the longitudinal modes.", "The sums over the modes are given whether or not the crystal survives to each temperature, and leave out anharmonicity and thermal expansion.", "The sums also lack the part of the 4f electrons that are held in the core.", "An instability between the calculated wavevectors could be missed, as could a weak one to a uniform strain.", "The Debye temperature is that of a Debye spectrum with the same mean frequency, and can lie far from the usual one, which rests on the sound waves.", "Wavevectors q are in the reciprocal axes of the conventional cell.", "Our tests of these vibrations against measurement had no crystal with a partly filled 4f shell in the core.", "The remaining notes are on the crystal's structure and ground state.", "A real form can lie above another if it is made at high pressure or temperature. DFT can also misrank two forms, as r²SCAN puts rutile above anatase, and hcp Co above bcc.", "Nd is calculated as trivalent, with its 4f electrons held in the core, so their moment and levels are left out. Its PAW file is pslibrary's, regenerated with an added f projector that was set by agreement with VASP.", "The gap in r²SCAN is usually too narrow, but the 4f levels that are left out, above all Pr's and Tb's, can really lie inside a wide gap, and make the real one narrower still."], "caution": "Some of these results are doubtful; see the notes after them.", "values": {"has_imaginary_modes": false, "highest_frequency_cm-1": 1448, "optical_frequencies_at_gamma_cm-1": [76, 86, 91, 107, 112, 119, 124, 147, 149, 156, 166, 174, 192, 200, 208, 224, 225, 232, 248, 269, 269, 279, 280, 287, 291, 297, 316, 317, 328, 341, 357, 364, 391, 558, 571, 576, 581, 637, 650, 661, 665, 724, 731, 736, 741, 936, 941, 942, 946, 1171, 1177, 1186, 1191, 1319, 1326, 1326, 1336], "highest_longitudinal_frequency_at_gamma_cm-1": 1448, "frequencies_at_zone_boundary_cm-1": {"q = (0, 0, 1/2)": [39, 70, 72, 85, 101, 112, 126, 128, 133, 135, 149, 149, 176, 177, 181, 190, 195, 205, 233, 236, 254, 259, 262, 267, 276, 283, 291, 302, 306, 315, 329, 341, 346, 349, 375, 406, 560, 567, 575, 578, 638, 645, 652, 655, 729, 730, 740, 748, 940, 940, 942, 948, 1173, 1195, 1198, 1199, 1317, 1327, 1342, 1393], "q = (0, 1/2, 0)": [44, 48, 67, 82, 106, 115, 130, 135, 138, 144, 151, 152, 159, 163, 184, 192, 197, 213, 233, 235, 244, 248, 254, 254, 279, 289, 296, 296, 311, 321, 328, 341, 347, 356, 388, 396, 564, 565, 575, 579, 629, 636, 659, 662, 733, 734, 742, 743, 936, 937, 946, 949, 1169, 1194, 1200, 1214, 1320, 1330, 1334, 1382], "q = (1/2, 0, 1/2)": [54, 82, 96, 98, 105, 106, 123, 133, 140, 146, 156, 164, 166, 175, 177, 199, 199, 207, 211, 245, 250, 254, 261, 278, 287, 289, 305, 309, 313, 313, 334, 335, 338, 344, 369, 398, 560, 568, 574, 574, 634, 635, 645, 656, 725, 734, 737, 748, 939, 941, 950, 950, 1172, 1193, 1202, 1208, 1307, 1326, 1352, 1418], "q = (1/2, 0, 0)": [67, 71, 78, 83, 109, 111, 119, 123, 139, 139, 142, 147, 159, 160, 184, 194, 202, 217, 224, 238, 248, 249, 256, 268, 280, 285, 292, 295, 305, 316, 326, 334, 339, 364, 385, 390, 561, 571, 572, 579, 633, 642, 655, 665, 731, 733, 747, 750, 936, 938, 949, 950, 1179, 1186, 1199, 1200, 1314, 1322, 1355, 1356], "q = (1/2, 1/2, 0)": [72, 80, 94, 95, 102, 107, 122, 124, 138, 142, 164, 169, 175, 177, 194, 202, 203, 207, 215, 233, 249, 252, 260, 267, 274, 278, 301, 303, 316, 321, 329, 340, 350, 355, 374, 389, 565, 565, 573, 579, 619, 627, 657, 660, 728, 730, 741, 747, 937, 939, 947, 953, 1175, 1192, 1203, 1205, 1316, 1323, 1374, 1389], "q = (1/2, 1/2, 1/2)": [77, 83, 96, 97, 115, 119, 128, 137, 140, 151, 164, 171, 176, 188, 197, 209, 209, 215, 216, 227, 236, 261, 268, 271, 290, 290, 298, 302, 310, 329, 340, 341, 349, 366, 372, 381, 561, 564, 570, 574, 622, 623, 642, 646, 725, 732, 736, 743, 940, 942, 950, 950, 1169, 1190, 1206, 1215, 1319, 1336, 1345, 1428], "q = (0, 1/2, 1/2)": [82, 91, 99, 111, 114, 116, 118, 124, 138, 152, 154, 171, 171, 176, 185, 190, 202, 224, 233, 234, 244, 254, 261, 264, 282, 289, 293, 296, 311, 317, 320, 334, 354, 372, 374, 403, 563, 565, 572, 575, 630, 634, 645, 649, 732, 733, 742, 746, 936, 940, 946, 949, 1171, 1176, 1215, 1225, 1332, 1333, 1362, 1366]}, "dispersion_cm-1": {"(ζ, 0, 0)": {"ζ = 0": [0, 0, 0, 76, 86, 102, 107, 112, 119, 131, 149, 149, 156, 167, 174, 200, 200, 214, 225, 232, 248, 255, 269, 278, 279, 281, 287, 291, 297, 316, 328, 334, 356, 364, 391, 398, 559, 571, 577, 581, 637, 651, 661, 666, 731, 736, 738, 753, 936, 941, 942, 946, 1174, 1186, 1191, 1208, 1320, 1326, 1336, 1341], "ζ = 1/4*": [28, 42, 73, 87, 96, 103, 109, 122, 132, 133, 144, 153, 158, 162, 172, 199, 201, 215, 225, 236, 247, 252, 262, 273, 277, 284, 290, 291, 305, 314, 329, 338, 340, 368, 388, 395, 560, 571, 575, 580, 634, 647, 657, 666, 731, 734, 742, 752, 935, 939, 947, 948, 1176, 1187, 1195, 1205, 1315, 1324, 1344, 1351], "ζ = 1/2": [67, 71, 78, 83, 109, 111, 119, 123, 139, 139, 142, 147, 159, 160, 184, 194, 202, 217, 224, 238, 248, 249, 256, 268, 280, 285, 292, 295, 305, 316, 326, 334, 339, 364, 385, 390, 561, 571, 572, 579, 633, 642, 655, 665, 731, 733, 747, 750, 936, 938, 949, 950, 1179, 1186, 1199, 1200, 1314, 1322, 1355, 1356]}, "(0, ζ, 0)": {"ζ = 0": [0, 0, 0, 76, 86, 95, 107, 112, 119, 126, 147, 149, 156, 167, 174, 192, 200, 221, 225, 232, 242, 248, 269, 270, 279, 280, 291, 294, 316, 317, 328, 338, 355, 364, 390, 391, 559, 571, 577, 581, 637, 651, 661, 665, 731, 736, 737, 745, 936, 941, 942, 946, 1172, 1186, 1191, 1208, 1324, 1326, 1336, 1376], "ζ = 1/4*": [24, 31, 73, 81, 98, 102, 111, 116, 132, 135, 149, 152, 154, 167, 173, 196, 197, 218, 228, 232, 242, 251, 259, 263, 279, 287, 290, 299, 307, 321, 332, 339, 355, 359, 383, 398, 560, 569, 577, 579, 634, 643, 660, 664, 732, 735, 739, 744, 936, 939, 944, 948, 1170, 1191, 1196, 1211, 1320, 1331, 1333, 1379], "ζ = 1/2": [44, 48, 67, 82, 106, 115, 130, 135, 138, 144, 151, 152, 159, 163, 184, 192, 197, 213, 233, 235, 244, 248, 254, 254, 279, 289, 296, 296, 311, 321, 328, 341, 347, 356, 388, 396, 564, 565, 575, 579, 629, 636, 659, 662, 733, 734, 742, 743, 936, 937, 946, 949, 1169, 1194, 1200, 1214, 1320, 1330, 1334, 1382]}, "(0, 0, ζ)": {"ζ = 0": [0, 0, 0, 76, 86, 98, 107, 113, 119, 127, 149, 150, 156, 166, 174, 192, 200, 208, 225, 232, 248, 254, 269, 276, 279, 283, 291, 293, 305, 316, 328, 341, 353, 364, 391, 391, 558, 571, 576, 581, 637, 651, 661, 668, 730, 731, 736, 750, 936, 941, 943, 946, 1174, 1186, 1191, 1197, 1320, 1326, 1336, 1393], "ζ = 1/4*": [25, 39, 73, 90, 95, 100, 114, 116, 125, 131, 141, 157, 164, 171, 177, 192, 197, 207, 228, 233, 252, 258, 264, 272, 280, 284, 286, 298, 308, 314, 325, 342, 352, 357, 378, 402, 559, 568, 575, 580, 637, 649, 657, 660, 729, 730, 738, 749, 938, 941, 942, 948, 1174, 1190, 1194, 1199, 1319, 1326, 1339, 1393], "ζ = 1/2": [39, 70, 72, 85, 101, 112, 126, 128, 133, 135, 149, 149, 176, 177, 181, 190, 195, 205, 233, 236, 254, 259, 262, 267, 276, 283, 291, 302, 306, 315, 329, 341, 346, 349, 375, 406, 560, 567, 575, 578, 638, 645, 652, 655, 729, 730, 740, 748, 940, 940, 942, 948, 1173, 1195, 1198, 1199, 1317, 1327, 1342, 1393]}}, "density_of_states": {"bin_width_cm-1": 100, "percent_of_modes": [7, 21, 18, 14, 0, 7, 7, 7, 0, 7, 0, 4, 3, 6, 1]}, "mean_frequency_cm-1": 494, "mean_frequency_by_element_cm-1": {"Nd": 144, "B": 897, "O": 477}, "debye_temperature_of_the_mean_frequency_K": 948, "widest_gap_cm-1": 215, "branch_groups": [{"branches": 36, "range_cm-1": [0, 423], "kinetic_energy_percent": {"O": 60, "Nd": 33}}, {"branches": 4, "range_cm-1": [558, 581], "kinetic_energy_percent": {"O": 90}}, {"branches": 4, "range_cm-1": [619, 672], "kinetic_energy_percent": {"O": 90}}, {"branches": 4, "range_cm-1": [724, 764], "kinetic_energy_percent": {"B": 75, "O": 25}}, {"branches": 4, "range_cm-1": [934, 953], "kinetic_energy_percent": {"O": 98}}, {"branches": 4, "range_cm-1": [1168, 1235], "kinetic_energy_percent": {"B": 72, "O": 27}}, {"branches": 4, "range_cm-1": [1307, 1448], "kinetic_energy_percent": {"B": 73, "O": 27}}], "zero_point_energy_meV_per_atom": 91.9, "vibrational_free_energy_meV_per_atom": {"50 K": 92, "100 K": 90, "200 K": 82, "298 K": 67, "600 K": -11, "1000 K": -165}, "vibrational_entropy_J_per_K_mol_atoms": {"50 K": 1.2, "100 K": 4.6, "200 K": 11.7, "298 K": 17.7, "600 K": 31.0, "1000 K": 42.5}, "isochoric_heat_capacity_J_per_K_mol_atoms": {"50 K": 2.8, "100 K": 7.4, "200 K": 13.2, "298 K": 16.5, "600 K": 21.4, "1000 K": 23.4}, "isochoric_specific_heat_at_298_K_J_per_g_K": 0.405, "mean_on_site_force_constant_N_per_m": {"Nd": 226, "B": 616, "O": 309}, "rms_displacement_along_one_axis_at_298_K_Å": null, "rms_displacement_along_one_axis_at_0_K_Å": null, "rms_displacement_by_axis_at_298_K_Å": null}, "structure": {"cell": {"a": 6.313, "b": 6.576, "c": 6.576, "alpha": 93.77, "beta": 107.98, "gamma": 107.18}, "sites": [["Nd", "2i", 0.0627, 0.3475, 0.2711], ["Nd", "2i", 0.4365, 0.215, 0.8093], ["B", "2i", 0.0233, 0.7864, 0.2423], ["B", "2i", 0.4954, 0.2742, 0.2745], ["O", "2i", 0.0265, 0.0268, 0.767], ["O", "2i", 0.0877, 0.3601, 0.6469], ["O", "2i", 0.1481, 0.7171, 0.1301], ["O", "2i", 0.3753, 0.8308, 0.799], ["O", "2i", 0.3794, 0.3843, 0.1284], ["O", "2i", 0.4629, 0.2705, 0.4684]], "relaxed_in": "r²SCAN", "starting_structure": "a measured one from the Crystallography Open Database"}, "ground_state": {"method": "r²SCAN", "program": "our DFT code", "energy_above_hull_meV_per_atom": 6, "magnetic_order_without_4f_moments": "none"}, "notes_on_the_results": {"notes": ["No mode is imaginary at the wavevectors that were calculated. Between them the interpolation dips to 4i cm⁻¹ in a few modes, which is probably its own error.", "The zone's boundary is listed only where a wave doubles the cell. The softest mode there has 77% of its kinetic energy on Nd and 19% on O.", "The displacements are unsettled and may be far off, and the sums at 50 to 200 K are less sure than the rest, since they rest on the longest waves, which the interpolation makes too soft.", "The dispersion's lines are in the reciprocal axes of the conventional cell, and run from Γ up to the wave that doubles the primitive cell. A point with * is interpolated, which is least sure for the lowest branches, and can make a real mode imaginary. At ζ = 0 the longitudinal modes have their shift for that direction. Here the interpolation may well make the lowest modes too soft.", "The remaining notes are on the crystal's structure and ground state.", "The crystal lies 6 meV per atom above another structure of this formula, a measured one (COD 7209470) in space group Pnma."]}, "run_times": {"this_property": ["Our DFT code, r²SCAN single point, 271 runs: from 8 s (20 atoms, 4×4×4 k-mesh) to 39 s (40 atoms, 32 k-points) on 16 vCPUs (AMD EPYC), summing to 92 min.", "Our DFT code, r²SCAN DFPT permittivity and Born charges with their ground state (20 atoms, 48 k-points): 76 s on 16 vCPUs (AMD EPYC).", "phonopy, phonon spectrum and thermal properties from given force constants (20 atoms): 29 s on 4 vCPUs (Intel Xeon).", "phonopy, phonon density of states from given force constants (20 atoms): 11 s on 4 vCPUs (Intel Xeon).", "phonopy, phonon dispersion from given force constants (20 atoms): 2 s on 4 vCPUs (Intel Xeon).", "Together these used 25 vCPU-hours."]}}